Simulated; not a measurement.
{"series": "XPS shifts: oxygen vacancies in amorphous In–Ga–Zn oxides in which Zn is 1/2 of the cations", "what_changes": "how much of the rest is Ga, in place of In, and the rate of cooling where the members' names differ in it", "about": "These values are gathered from the members' own records, and the series may have further members that aren't given here. A pair of members is compared in the methods that have both. The methods disagree on it if two put it in opposite orders, each by more than any stated margin, and it's otherwise too close to tell if one is within that margin. Signs are counted likewise. A percentage is null where the mean size is within the margin. Agreement between methods doesn't show that they're right.", "quantities": [{"quantity": "the mean over a film of the In 3d shift of a metal with a share of the trapped electrons at charge 0, with the hole, in eV", "methods_and_checks": ["Plane-wave PAW DFT in VASP 6.6.1, with the potentials In_d, Ga_d_GW, Zn, O and H, at 450 eV, in a periodic amorphous cell of about 72 metal atoms, made self-consistent at the one k-point (¼, ¼, ¼). Each run begins with a rough one in PBEsol, which in a charged cell gives a BRMIX warning, as it starts from neutral atoms. Every run is a single point at a structure that r²SCAN relaxed in our DFT code, in a cell that a learned potential had quenched. A defect's structure is a minimum from a search about one site. It needn't be the lowest there, nor its charge the stable one. The cell has one defect for about 100 O, and a uniform background cancels any charge. Its O are matched to the perfect film's by the least movement, which also names any vacant site, and a distance from the defect is from the nearest of that site and its H. r²SCAN and LAK are meta-GGAs, and HSE06 is a screened hybrid. A shift is a core electron's binding energy, as XPS sees it, less its element's mean in the perfect cell. An initial-state shift has no hole, and is that of the depth of r²SCAN's 1s level, for the metals too. A shift with the hole comes from the cost in total energy of taking an electron from one atom's O 1s, In 3d, Ga 2p or Zn 2p shell and out of the cell, while the valence electrons relax, without spin, and the atoms and the other core electrons are held. That cost less the 1s level's depth is set against its mean over eight O, or two atoms of that metal, drawn at random from the perfect cell, and the difference is added to the initial-state shift. A defect's cell is aligned with the perfect one on the levels of the half of the atoms that lie furthest from the defect. The atoms described are any hydroxyl's O, the nearest metal to any H on metal and, where electrons are trapped, the nearby metal or pair of metals whose spheres gain most s electrons in r²SCAN. Beside an H, those must also match the metals that hold the electrons in our DFT code. If that leaves no O or no metal, the most changed one is added, which is that within 4 Å whose 1s level the defect moves most, up or down. In, Ga and Zn count as bonded to O within 2.65, 2.35 and 2.5 Å, and to H within 2.45, 2.2 and 2.25, and H to O within 1.3. An initial-state shift can have the wrong sign beside a defect: in our first 450 or so defects, r²SCAN's hole added 0.4 to 1.0 eV at a hydroxyl, and took 0.3 to 1.0 eV from a metal with trapped electrons, 0.2 ± 0.1 from a hydride's metal and 0.1 ± 0.2 from an O beside a vacancy. Beside a charged defect that was alone, with no free carriers, the shifts would be roughly 0.2 eV higher for each positive charge and lower for each negative one, which can be 100% of them, and that isn't added. The few drawn atoms leave the zero of the shifts with a hole unsure by about 0.04 eV, or 8% of a shift of 0.5 eV. In five defects' cells, a cutoff of 600 eV or four k-points moved r²SCAN's shifts by at most 0.01 eV, or 2% of their mean size. Between gases, such shifts were within about 5% of those of PySCF with all electrons, though each metal had only two or three gases. No larger cell was tried, and no second code has repeated a film. Against hydroxyls' measured O 1s shifts in eight crystalline hydroxides and oxyhydroxides, r²SCAN's were 14% (0.16 eV) off on average, mostly too small, which passes our bar of 25%. LAK's and HSE06's were 12% off. In amorphous InGaZnO₄, ZnGa₂O₄ and ZnAl₂O₄, seven separations of O 1s from a metal's line, less the same in that metal's own oxide, were 92% (0.23 eV) off in r²SCAN, which misses that bar, though the sources themselves scatter by 0.1 to 0.3 eV. The shifts of metal–metal bonds in GaSe and InSe had the right sign and were 33% too small, but are too few for a test. No shift at a vacancy or a hydride was checked. Sites with no such form, which can be most of them, give no value. Two sites that lead to one form count once, and a quantity is over those that have it in all its methods. The methods share their atoms, so they can agree on a difference that is only the sample's scatter."], "members": [{"member": "In:Ga:Zn = 1:0:1, cooled at 10 K/ps", "note": "Over 26 values, with a standard error of about 0.05. In 5, the form is shallow in r²SCAN, and may ionise in a larger cell. In 1, the form leaves a lasting rearrangement of the film. In 1, the form relaxes to another structure in HSE06.", "r²SCAN": -0.2, "LAK": -0.22, "HSE06": -0.26}, {"member": "In:Ga:Zn = 5:1:6, cooled at 10 K/ps", "note": "Over 25 values, with a standard error of about 0.05. In 3, the form is shallow in r²SCAN, and may ionise in a larger cell. In 5, the form leaves a lasting rearrangement of the film.", "r²SCAN": -0.31, "LAK": -0.34, "HSE06": -0.36}, {"member": "In:Ga:Zn = 2:1:3, cooled at 10 K/ps", "note": "Over 24 values, with a standard error of about 0.05. In 5, the form leaves a lasting rearrangement of the film. In 7, the form is shallow in r²SCAN, and may ionise in a larger cell."}, {"member": "In:Ga:Zn = 1:1:2, cooled at 30 K/ps", "note": "Over 17 values, with a standard error of about 0.05. In 1, the form relaxes to another structure in HSE06. In 1, the form is shallow in r²SCAN, and may ionise in a larger cell. In 2, the form leaves a lasting rearrangement of the film.", "r²SCAN": -0.27, "LAK": -0.28, "HSE06": -0.32}]}, {"quantity": "the mean over a film of the In 3d shift of the most changed metal within 4 Å at charge +2, with the hole, in eV", "methods_and_checks": ["Plane-wave PAW DFT in VASP 6.6.1, with the potentials In_d, Ga_d_GW, Zn, O and H, at 450 eV, in a periodic amorphous cell of about 72 metal atoms, made self-consistent at the one k-point (¼, ¼, ¼). Each run begins with a rough one in PBEsol, which in a charged cell gives a BRMIX warning, as it starts from neutral atoms. Every run is a single point at a structure that r²SCAN relaxed in our DFT code, in a cell that a learned potential had quenched. A defect's structure is a minimum from a search about one site. It needn't be the lowest there, nor its charge the stable one. The cell has one defect for about 100 O, and a uniform background cancels any charge. Its O are matched to the perfect film's by the least movement, which also names any vacant site, and a distance from the defect is from the nearest of that site and its H. r²SCAN and LAK are meta-GGAs, and HSE06 is a screened hybrid. A shift is a core electron's binding energy, as XPS sees it, less its element's mean in the perfect cell. An initial-state shift has no hole, and is that of the depth of r²SCAN's 1s level, for the metals too. A shift with the hole comes from the cost in total energy of taking an electron from one atom's O 1s, In 3d, Ga 2p or Zn 2p shell and out of the cell, while the valence electrons relax, without spin, and the atoms and the other core electrons are held. That cost less the 1s level's depth is set against its mean over eight O, or two atoms of that metal, drawn at random from the perfect cell, and the difference is added to the initial-state shift. A defect's cell is aligned with the perfect one on the levels of the half of the atoms that lie furthest from the defect. The atoms described are any hydroxyl's O, the nearest metal to any H on metal and, where electrons are trapped, the nearby metal or pair of metals whose spheres gain most s electrons in r²SCAN. Beside an H, those must also match the metals that hold the electrons in our DFT code. If that leaves no O or no metal, the most changed one is added, which is that within 4 Å whose 1s level the defect moves most, up or down. In, Ga and Zn count as bonded to O within 2.65, 2.35 and 2.5 Å, and to H within 2.45, 2.2 and 2.25, and H to O within 1.3. An initial-state shift can have the wrong sign beside a defect: in our first 450 or so defects, r²SCAN's hole added 0.4 to 1.0 eV at a hydroxyl, and took 0.3 to 1.0 eV from a metal with trapped electrons, 0.2 ± 0.1 from a hydride's metal and 0.1 ± 0.2 from an O beside a vacancy. Beside a charged defect that was alone, with no free carriers, the shifts would be roughly 0.2 eV higher for each positive charge and lower for each negative one, which can be 100% of them, and that isn't added. The few drawn atoms leave the zero of the shifts with a hole unsure by about 0.04 eV, or 8% of a shift of 0.5 eV. In five defects' cells, a cutoff of 600 eV or four k-points moved r²SCAN's shifts by at most 0.01 eV, or 2% of their mean size. Between gases, such shifts were within about 5% of those of PySCF with all electrons, though each metal had only two or three gases. No larger cell was tried, and no second code has repeated a film. Against hydroxyls' measured O 1s shifts in eight crystalline hydroxides and oxyhydroxides, r²SCAN's were 14% (0.16 eV) off on average, mostly too small, which passes our bar of 25%. LAK's and HSE06's were 12% off. In amorphous InGaZnO₄, ZnGa₂O₄ and ZnAl₂O₄, seven separations of O 1s from a metal's line, less the same in that metal's own oxide, were 92% (0.23 eV) off in r²SCAN, which misses that bar, though the sources themselves scatter by 0.1 to 0.3 eV. The shifts of metal–metal bonds in GaSe and InSe had the right sign and were 33% too small, but are too few for a test. No shift at a vacancy or a hydride was checked. Sites with no such form, which can be most of them, give no value. Two sites that lead to one form count once, and a quantity is over those that have it in all its methods. The methods share their atoms, so they can agree on a difference that is only the sample's scatter."], "members": [{"member": "In:Ga:Zn = 1:0:1, cooled at 10 K/ps", "note": "Over 15 values, with a standard error of about 0.07. In 5, the form leaves a lasting rearrangement of the film. In 5, the form lies over another that a wider search found at its site. In 3, the form relaxes to another structure in HSE06.", "r²SCAN": 0.29, "LAK": 0.28, "HSE06": 0.33}, {"member": "In:Ga:Zn = 5:1:6, cooled at 10 K/ps", "note": "Over 14 values, with a standard error of about 0.06. In 5, the form leaves a lasting rearrangement of the film. In 1, the form relaxes to another structure in HSE06. In 1, the form lies over another that a wider search found at its site.", "r²SCAN": 0.32, "LAK": 0.32, "HSE06": 0.39}, {"member": "In:Ga:Zn = 2:1:3, cooled at 10 K/ps", "note": "Over 13 values, with a standard error of about 0.10. In 1, the form lies over another that a wider search found at its site. In 2, the form leaves a lasting rearrangement of the film.", "r²SCAN": 0.35, "LAK": 0.34}, {"member": "In:Ga:Zn = 1:1:2, cooled at 30 K/ps", "note": "Over 7 values, with a standard error of about 0.17. In 5, the form leaves a lasting rearrangement of the film.", "r²SCAN": 0.23, "LAK": 0.22, "HSE06": 0.29}]}, {"quantity": "the mean over a film of the O 1s shift of the most changed O within 4 Å at charge +2, with the hole, in eV", "methods_and_checks": ["Plane-wave PAW DFT in VASP 6.6.1, with the potentials In_d, Ga_d_GW, Zn, O and H, at 450 eV, in a periodic amorphous cell of about 72 metal atoms, made self-consistent at the one k-point (¼, ¼, ¼). Each run begins with a rough one in PBEsol, which in a charged cell gives a BRMIX warning, as it starts from neutral atoms. Every run is a single point at a structure that r²SCAN relaxed in our DFT code, in a cell that a learned potential had quenched. A defect's structure is a minimum from a search about one site. It needn't be the lowest there, nor its charge the stable one. The cell has one defect for about 100 O, and a uniform background cancels any charge. Its O are matched to the perfect film's by the least movement, which also names any vacant site, and a distance from the defect is from the nearest of that site and its H. r²SCAN and LAK are meta-GGAs, and HSE06 is a screened hybrid. A shift is a core electron's binding energy, as XPS sees it, less its element's mean in the perfect cell. An initial-state shift has no hole, and is that of the depth of r²SCAN's 1s level, for the metals too. A shift with the hole comes from the cost in total energy of taking an electron from one atom's O 1s, In 3d, Ga 2p or Zn 2p shell and out of the cell, while the valence electrons relax, without spin, and the atoms and the other core electrons are held. That cost less the 1s level's depth is set against its mean over eight O, or two atoms of that metal, drawn at random from the perfect cell, and the difference is added to the initial-state shift. A defect's cell is aligned with the perfect one on the levels of the half of the atoms that lie furthest from the defect. The atoms described are any hydroxyl's O, the nearest metal to any H on metal and, where electrons are trapped, the nearby metal or pair of metals whose spheres gain most s electrons in r²SCAN. Beside an H, those must also match the metals that hold the electrons in our DFT code. If that leaves no O or no metal, the most changed one is added, which is that within 4 Å whose 1s level the defect moves most, up or down. In, Ga and Zn count as bonded to O within 2.65, 2.35 and 2.5 Å, and to H within 2.45, 2.2 and 2.25, and H to O within 1.3. An initial-state shift can have the wrong sign beside a defect: in our first 450 or so defects, r²SCAN's hole added 0.4 to 1.0 eV at a hydroxyl, and took 0.3 to 1.0 eV from a metal with trapped electrons, 0.2 ± 0.1 from a hydride's metal and 0.1 ± 0.2 from an O beside a vacancy. Beside a charged defect that was alone, with no free carriers, the shifts would be roughly 0.2 eV higher for each positive charge and lower for each negative one, which can be 100% of them, and that isn't added. The few drawn atoms leave the zero of the shifts with a hole unsure by about 0.04 eV, or 8% of a shift of 0.5 eV. In five defects' cells, a cutoff of 600 eV or four k-points moved r²SCAN's shifts by at most 0.01 eV, or 2% of their mean size. Between gases, such shifts were within about 5% of those of PySCF with all electrons, though each metal had only two or three gases. No larger cell was tried, and no second code has repeated a film. Against hydroxyls' measured O 1s shifts in eight crystalline hydroxides and oxyhydroxides, r²SCAN's were 14% (0.16 eV) off on average, mostly too small, which passes our bar of 25%. LAK's and HSE06's were 12% off. In amorphous InGaZnO₄, ZnGa₂O₄ and ZnAl₂O₄, seven separations of O 1s from a metal's line, less the same in that metal's own oxide, were 92% (0.23 eV) off in r²SCAN, which misses that bar, though the sources themselves scatter by 0.1 to 0.3 eV. The shifts of metal–metal bonds in GaSe and InSe had the right sign and were 33% too small, but are too few for a test. No shift at a vacancy or a hydride was checked. Sites with no such form, which can be most of them, give no value. Two sites that lead to one form count once, and a quantity is over those that have it in all its methods. The methods share their atoms, so they can agree on a difference that is only the sample's scatter."], "members": [{"member": "In:Ga:Zn = 1:0:1, cooled at 10 K/ps", "note": "Over 32 values, with a standard error of about 0.07. In 11, the form leaves a lasting rearrangement of the film. In 6, the form lies over another that a wider search found at its site. In 3, the form relaxes to another structure in HSE06.", "r²SCAN": 0.36, "LAK": 0.37, "HSE06": 0.39}, {"member": "In:Ga:Zn = 5:1:6, cooled at 10 K/ps", "note": "Over 28 values, with a standard error of about 0.09. In 9, the form leaves a lasting rearrangement of the film. In 1, the form relaxes to another structure in HSE06. In 2, the form lies over another that a wider search found at its site.", "HSE06": 0.44}, {"member": "In:Ga:Zn = 2:1:3, cooled at 10 K/ps", "note": "Over 30 values, with a standard error of about 0.08. In 10, the form leaves a lasting rearrangement of the film. In 6, the form lies over another that a wider search found at its site.", "r²SCAN": 0.34, "LAK": 0.35, "HSE06": 0.36}, {"member": "In:Ga:Zn = 1:1:2, cooled at 30 K/ps", "note": "Over 35 values, with a standard error of about 0.08. In 18, the form leaves a lasting rearrangement of the film. In 1, the form relaxes to another structure in HSE06. In 6, the form lies over another that a wider search found at its site.", "r²SCAN": 0.33, "LAK": 0.34, "HSE06": 0.35}, {"member": "In:Ga:Zn = 0:1:1, cooled at 10 K/ps", "note": "Over 36 values, with a standard error of about 0.10. In 19, the form leaves a lasting rearrangement of the film. In 8, the form lies over another that a wider search found at its site.", "LAK": 0.44, "HSE06": 0.46}]}, {"quantity": "the mean over a film of the O 1s shift of the most changed O within 4 Å at charge 0, with the hole, in eV", "methods_and_checks": ["Plane-wave PAW DFT in VASP 6.6.1, with the potentials In_d, Ga_d_GW, Zn, O and H, at 450 eV, in a periodic amorphous cell of about 72 metal atoms, made self-consistent at the one k-point (¼, ¼, ¼). Each run begins with a rough one in PBEsol, which in a charged cell gives a BRMIX warning, as it starts from neutral atoms. Every run is a single point at a structure that r²SCAN relaxed in our DFT code, in a cell that a learned potential had quenched. A defect's structure is a minimum from a search about one site. It needn't be the lowest there, nor its charge the stable one. The cell has one defect for about 100 O, and a uniform background cancels any charge. Its O are matched to the perfect film's by the least movement, which also names any vacant site, and a distance from the defect is from the nearest of that site and its H. r²SCAN and LAK are meta-GGAs, and HSE06 is a screened hybrid. A shift is a core electron's binding energy, as XPS sees it, less its element's mean in the perfect cell. An initial-state shift has no hole, and is that of the depth of r²SCAN's 1s level, for the metals too. A shift with the hole comes from the cost in total energy of taking an electron from one atom's O 1s, In 3d, Ga 2p or Zn 2p shell and out of the cell, while the valence electrons relax, without spin, and the atoms and the other core electrons are held. That cost less the 1s level's depth is set against its mean over eight O, or two atoms of that metal, drawn at random from the perfect cell, and the difference is added to the initial-state shift. A defect's cell is aligned with the perfect one on the levels of the half of the atoms that lie furthest from the defect. The atoms described are any hydroxyl's O, the nearest metal to any H on metal and, where electrons are trapped, the nearby metal or pair of metals whose spheres gain most s electrons in r²SCAN. Beside an H, those must also match the metals that hold the electrons in our DFT code. If that leaves no O or no metal, the most changed one is added, which is that within 4 Å whose 1s level the defect moves most, up or down. In, Ga and Zn count as bonded to O within 2.65, 2.35 and 2.5 Å, and to H within 2.45, 2.2 and 2.25, and H to O within 1.3. An initial-state shift can have the wrong sign beside a defect: in our first 450 or so defects, r²SCAN's hole added 0.4 to 1.0 eV at a hydroxyl, and took 0.3 to 1.0 eV from a metal with trapped electrons, 0.2 ± 0.1 from a hydride's metal and 0.1 ± 0.2 from an O beside a vacancy. Beside a charged defect that was alone, with no free carriers, the shifts would be roughly 0.2 eV higher for each positive charge and lower for each negative one, which can be 100% of them, and that isn't added. The few drawn atoms leave the zero of the shifts with a hole unsure by about 0.04 eV, or 8% of a shift of 0.5 eV. In five defects' cells, a cutoff of 600 eV or four k-points moved r²SCAN's shifts by at most 0.01 eV, or 2% of their mean size. Between gases, such shifts were within about 5% of those of PySCF with all electrons, though each metal had only two or three gases. No larger cell was tried, and no second code has repeated a film. Against hydroxyls' measured O 1s shifts in eight crystalline hydroxides and oxyhydroxides, r²SCAN's were 14% (0.16 eV) off on average, mostly too small, which passes our bar of 25%. LAK's and HSE06's were 12% off. In amorphous InGaZnO₄, ZnGa₂O₄ and ZnAl₂O₄, seven separations of O 1s from a metal's line, less the same in that metal's own oxide, were 92% (0.23 eV) off in r²SCAN, which misses that bar, though the sources themselves scatter by 0.1 to 0.3 eV. The shifts of metal–metal bonds in GaSe and InSe had the right sign and were 33% too small, but are too few for a test. No shift at a vacancy or a hydride was checked. Sites with no such form, which can be most of them, give no value. Two sites that lead to one form count once, and a quantity is over those that have it in all its methods. The methods share their atoms, so they can agree on a difference that is only the sample's scatter."], "members": [{"member": "In:Ga:Zn = 1:0:1, cooled at 10 K/ps", "note": "Over 25 values, with a standard error of about 0.06. In 6, the form is shallow in r²SCAN, and may ionise in a larger cell. In 2, the form leaves a lasting rearrangement of the film. In 1, the form relaxes to another structure in HSE06.", "r²SCAN": -0.03, "LAK": -0.05, "HSE06": -0.05}, {"member": "In:Ga:Zn = 5:1:6, cooled at 10 K/ps", "note": "Over 26 values, with a standard error of about 0.09. In 4, the form is shallow in r²SCAN, and may ionise in a larger cell. In 4, the form leaves a lasting rearrangement of the film.", "r²SCAN": 0.14, "LAK": 0.12, "HSE06": 0.12}, {"member": "In:Ga:Zn = 2:1:3, cooled at 10 K/ps", "note": "Over 27 values, with a standard error of about 0.09. In 5, the form leaves a lasting rearrangement of the film. In 7, the form is shallow in r²SCAN, and may ionise in a larger cell.", "r²SCAN": -0.14, "LAK": -0.16, "HSE06": -0.16}, {"member": "In:Ga:Zn = 1:1:2, cooled at 30 K/ps", "note": "Over 32 values, with a standard error of about 0.08. In 6, the form leaves a lasting rearrangement of the film. In 1, the form relaxes to another structure in HSE06. In 1, the form is shallow in r²SCAN, and may ionise in a larger cell.", "r²SCAN": -0.06, "LAK": -0.07, "HSE06": -0.08}, {"member": "In:Ga:Zn = 0:1:1, cooled at 10 K/ps", "note": "Over 32 values, with a standard error of about 0.08. In 3, the form leaves a lasting rearrangement of the film.", "r²SCAN": -0.1, "LAK": -0.1, "HSE06": -0.1}], "agreement": {"margin": 0.13, "all methods": {"on_each_member's_sign": {"agree": 1, "disagree": 0, "too_close_to_tell": 4}, "on_each_pair's_order": {"agree": 4, "disagree": 0, "too_close_to_tell": 6}}, "LAK against r²SCAN": {"on_each_member's_sign": {"agree": 1, "disagree": 0, "too_close_to_tell": 4}, "on_each_pair's_order": {"agree": 4, "disagree": 0, "too_close_to_tell": 6}, "mean_difference": -0.014, "mean_absolute_difference_as_percent_of_the_mean_size": null, "mean_absolute_difference_in_changes_between_members_as_percent_of_their_mean_size": null}, "HSE06 against r²SCAN": {"on_each_member's_sign": {"agree": 1, "disagree": 0, "too_close_to_tell": 4}, "on_each_pair's_order": {"agree": 4, "disagree": 0, "too_close_to_tell": 6}, "mean_difference": -0.016, "mean_absolute_difference_as_percent_of_the_mean_size": null, "mean_absolute_difference_in_changes_between_members_as_percent_of_their_mean_size": null}}}, {"quantity": "the mean over a film of the Zn 2p shift of a metal with a share of the trapped electrons at charge 0, with the hole, in eV", "methods_and_checks": ["Plane-wave PAW DFT in VASP 6.6.1, with the potentials In_d, Ga_d_GW, Zn, O and H, at 450 eV, in a periodic amorphous cell of about 72 metal atoms, made self-consistent at the one k-point (¼, ¼, ¼). Each run begins with a rough one in PBEsol, which in a charged cell gives a BRMIX warning, as it starts from neutral atoms. Every run is a single point at a structure that r²SCAN relaxed in our DFT code, in a cell that a learned potential had quenched. A defect's structure is a minimum from a search about one site. It needn't be the lowest there, nor its charge the stable one. The cell has one defect for about 100 O, and a uniform background cancels any charge. Its O are matched to the perfect film's by the least movement, which also names any vacant site, and a distance from the defect is from the nearest of that site and its H. r²SCAN and LAK are meta-GGAs, and HSE06 is a screened hybrid. A shift is a core electron's binding energy, as XPS sees it, less its element's mean in the perfect cell. An initial-state shift has no hole, and is that of the depth of r²SCAN's 1s level, for the metals too. A shift with the hole comes from the cost in total energy of taking an electron from one atom's O 1s, In 3d, Ga 2p or Zn 2p shell and out of the cell, while the valence electrons relax, without spin, and the atoms and the other core electrons are held. That cost less the 1s level's depth is set against its mean over eight O, or two atoms of that metal, drawn at random from the perfect cell, and the difference is added to the initial-state shift. A defect's cell is aligned with the perfect one on the levels of the half of the atoms that lie furthest from the defect. The atoms described are any hydroxyl's O, the nearest metal to any H on metal and, where electrons are trapped, the nearby metal or pair of metals whose spheres gain most s electrons in r²SCAN. Beside an H, those must also match the metals that hold the electrons in our DFT code. If that leaves no O or no metal, the most changed one is added, which is that within 4 Å whose 1s level the defect moves most, up or down. In, Ga and Zn count as bonded to O within 2.65, 2.35 and 2.5 Å, and to H within 2.45, 2.2 and 2.25, and H to O within 1.3. An initial-state shift can have the wrong sign beside a defect: in our first 450 or so defects, r²SCAN's hole added 0.4 to 1.0 eV at a hydroxyl, and took 0.3 to 1.0 eV from a metal with trapped electrons, 0.2 ± 0.1 from a hydride's metal and 0.1 ± 0.2 from an O beside a vacancy. Beside a charged defect that was alone, with no free carriers, the shifts would be roughly 0.2 eV higher for each positive charge and lower for each negative one, which can be 100% of them, and that isn't added. The few drawn atoms leave the zero of the shifts with a hole unsure by about 0.04 eV, or 8% of a shift of 0.5 eV. In five defects' cells, a cutoff of 600 eV or four k-points moved r²SCAN's shifts by at most 0.01 eV, or 2% of their mean size. Between gases, such shifts were within about 5% of those of PySCF with all electrons, though each metal had only two or three gases. No larger cell was tried, and no second code has repeated a film. Against hydroxyls' measured O 1s shifts in eight crystalline hydroxides and oxyhydroxides, r²SCAN's were 14% (0.16 eV) off on average, mostly too small, which passes our bar of 25%. LAK's and HSE06's were 12% off. In amorphous InGaZnO₄, ZnGa₂O₄ and ZnAl₂O₄, seven separations of O 1s from a metal's line, less the same in that metal's own oxide, were 92% (0.23 eV) off in r²SCAN, which misses that bar, though the sources themselves scatter by 0.1 to 0.3 eV. The shifts of metal–metal bonds in GaSe and InSe had the right sign and were 33% too small, but are too few for a test. No shift at a vacancy or a hydride was checked. Sites with no such form, which can be most of them, give no value. Two sites that lead to one form count once, and a quantity is over those that have it in all its methods. The methods share their atoms, so they can agree on a difference that is only the sample's scatter."], "members": [{"member": "In:Ga:Zn = 1:0:1, cooled at 10 K/ps", "note": "Over 8 values, with a standard error of about 0.06. In 2, the form is shallow in r²SCAN, and may ionise in a larger cell. In 2, the form leaves a lasting rearrangement of the film.", "r²SCAN": 0.15, "LAK": 0.09, "HSE06": 0.09}, {"member": "In:Ga:Zn = 5:1:6, cooled at 10 K/ps", "note": "Over 9 values, with a standard error of about 0.10. In 1, the form is shallow in r²SCAN, and may ionise in a larger cell. In 1, the form leaves a lasting rearrangement of the film.", "r²SCAN": 0.08, "LAK": 0.04, "HSE06": 0.04}, {"member": "In:Ga:Zn = 2:1:3, cooled at 10 K/ps", "note": "Over 7 values, with a standard error of about 0.09. In 1, the form is shallow in r²SCAN, and may ionise in a larger cell. In 2, the form leaves a lasting rearrangement of the film.", "r²SCAN": 0.13, "LAK": 0.07, "HSE06": 0.09}, {"member": "In:Ga:Zn = 1:1:2, cooled at 30 K/ps", "note": "Over 10 values, with a standard error of about 0.09. In 4, the form leaves a lasting rearrangement of the film. In 1, the form is shallow in r²SCAN, and may ionise in a larger cell.", "r²SCAN": -0.13, "LAK": -0.2, "HSE06": -0.19}, {"member": "In:Ga:Zn = 0:1:1, cooled at 10 K/ps", "note": "Over 21 values, with a standard error of about 0.06. In 1, the form leaves a lasting rearrangement of the film.", "r²SCAN": 0.16, "LAK": 0.13, "HSE06": 0.1}], "agreement": {"margin": 0.14, "all methods": {"on_each_member's_sign": {"agree": 0, "disagree": 0, "too_close_to_tell": 5}, "on_each_pair's_order": {"agree": 4, "disagree": 0, "too_close_to_tell": 6}}, "LAK against r²SCAN": {"on_each_member's_sign": {"agree": 0, "disagree": 0, "too_close_to_tell": 5}, "on_each_pair's_order": {"agree": 4, "disagree": 0, "too_close_to_tell": 6}, "mean_difference": -0.052, "mean_absolute_difference_as_percent_of_the_mean_size": null, "mean_absolute_difference_in_changes_between_members_as_percent_of_their_mean_size": null}, "HSE06 against r²SCAN": {"on_each_member's_sign": {"agree": 0, "disagree": 0, "too_close_to_tell": 5}, "on_each_pair's_order": {"agree": 4, "disagree": 0, "too_close_to_tell": 6}, "mean_difference": -0.052, "mean_absolute_difference_as_percent_of_the_mean_size": null, "mean_absolute_difference_in_changes_between_members_as_percent_of_their_mean_size": null}}}, {"quantity": "the mean over a film of the Zn 2p shift of the most changed metal within 4 Å at charge +2, with the hole, in eV", "methods_and_checks": ["Plane-wave PAW DFT in VASP 6.6.1, with the potentials In_d, Ga_d_GW, Zn, O and H, at 450 eV, in a periodic amorphous cell of about 72 metal atoms, made self-consistent at the one k-point (¼, ¼, ¼). Each run begins with a rough one in PBEsol, which in a charged cell gives a BRMIX warning, as it starts from neutral atoms. Every run is a single point at a structure that r²SCAN relaxed in our DFT code, in a cell that a learned potential had quenched. A defect's structure is a minimum from a search about one site. It needn't be the lowest there, nor its charge the stable one. The cell has one defect for about 100 O, and a uniform background cancels any charge. Its O are matched to the perfect film's by the least movement, which also names any vacant site, and a distance from the defect is from the nearest of that site and its H. r²SCAN and LAK are meta-GGAs, and HSE06 is a screened hybrid. A shift is a core electron's binding energy, as XPS sees it, less its element's mean in the perfect cell. An initial-state shift has no hole, and is that of the depth of r²SCAN's 1s level, for the metals too. A shift with the hole comes from the cost in total energy of taking an electron from one atom's O 1s, In 3d, Ga 2p or Zn 2p shell and out of the cell, while the valence electrons relax, without spin, and the atoms and the other core electrons are held. That cost less the 1s level's depth is set against its mean over eight O, or two atoms of that metal, drawn at random from the perfect cell, and the difference is added to the initial-state shift. A defect's cell is aligned with the perfect one on the levels of the half of the atoms that lie furthest from the defect. The atoms described are any hydroxyl's O, the nearest metal to any H on metal and, where electrons are trapped, the nearby metal or pair of metals whose spheres gain most s electrons in r²SCAN. Beside an H, those must also match the metals that hold the electrons in our DFT code. If that leaves no O or no metal, the most changed one is added, which is that within 4 Å whose 1s level the defect moves most, up or down. In, Ga and Zn count as bonded to O within 2.65, 2.35 and 2.5 Å, and to H within 2.45, 2.2 and 2.25, and H to O within 1.3. An initial-state shift can have the wrong sign beside a defect: in our first 450 or so defects, r²SCAN's hole added 0.4 to 1.0 eV at a hydroxyl, and took 0.3 to 1.0 eV from a metal with trapped electrons, 0.2 ± 0.1 from a hydride's metal and 0.1 ± 0.2 from an O beside a vacancy. Beside a charged defect that was alone, with no free carriers, the shifts would be roughly 0.2 eV higher for each positive charge and lower for each negative one, which can be 100% of them, and that isn't added. The few drawn atoms leave the zero of the shifts with a hole unsure by about 0.04 eV, or 8% of a shift of 0.5 eV. In five defects' cells, a cutoff of 600 eV or four k-points moved r²SCAN's shifts by at most 0.01 eV, or 2% of their mean size. Between gases, such shifts were within about 5% of those of PySCF with all electrons, though each metal had only two or three gases. No larger cell was tried, and no second code has repeated a film. Against hydroxyls' measured O 1s shifts in eight crystalline hydroxides and oxyhydroxides, r²SCAN's were 14% (0.16 eV) off on average, mostly too small, which passes our bar of 25%. LAK's and HSE06's were 12% off. In amorphous InGaZnO₄, ZnGa₂O₄ and ZnAl₂O₄, seven separations of O 1s from a metal's line, less the same in that metal's own oxide, were 92% (0.23 eV) off in r²SCAN, which misses that bar, though the sources themselves scatter by 0.1 to 0.3 eV. The shifts of metal–metal bonds in GaSe and InSe had the right sign and were 33% too small, but are too few for a test. No shift at a vacancy or a hydride was checked. Sites with no such form, which can be most of them, give no value. Two sites that lead to one form count once, and a quantity is over those that have it in all its methods. The methods share their atoms, so they can agree on a difference that is only the sample's scatter."], "members": [{"member": "In:Ga:Zn = 1:0:1, cooled at 10 K/ps", "note": "Over 17 values, with a standard error of about 0.08. In 6, the form leaves a lasting rearrangement of the film. In 1, the form lies over another that a wider search found at its site.", "r²SCAN": 0.58, "LAK": 0.59, "HSE06": 0.62}, {"member": "In:Ga:Zn = 5:1:6, cooled at 10 K/ps", "note": "Over 14 values, with a standard error of about 0.10. In 4, the form leaves a lasting rearrangement of the film. In 1, the form lies over another that a wider search found at its site.", "r²SCAN": 0.53, "LAK": 0.53, "HSE06": 0.57}, {"member": "In:Ga:Zn = 2:1:3, cooled at 10 K/ps", "note": "Over 17 values, with a standard error of about 0.11. In 8, the form leaves a lasting rearrangement of the film. In 5, the form lies over another that a wider search found at its site.", "r²SCAN": 0.39, "LAK": 0.4}, {"member": "In:Ga:Zn = 1:1:2, cooled at 30 K/ps", "note": "Over 22 values, with a standard error of about 0.06. In 8, the form leaves a lasting rearrangement of the film. In 5, the form lies over another that a wider search found at its site.", "r²SCAN": 0.71, "LAK": 0.7, "HSE06": 0.77}, {"member": "In:Ga:Zn = 0:1:1, cooled at 10 K/ps", "note": "Over 27 values, with a standard error of about 0.09. In 15, the form leaves a lasting rearrangement of the film. In 7, the form lies over another that a wider search found at its site.", "r²SCAN": 0.5, "LAK": 0.5, "HSE06": 0.52}]}, {"quantity": "the mean over a film of the change from the perfect film in the mean initial-state shift of the O within 4 Å of the defect at charge +2, in eV", "methods_and_checks": ["Plane-wave PAW DFT in VASP 6.6.1, with the potentials In_d, Ga_d_GW, Zn, O and H, at 450 eV, in a periodic amorphous cell of about 72 metal atoms, made self-consistent at the one k-point (¼, ¼, ¼). Each run begins with a rough one in PBEsol, which in a charged cell gives a BRMIX warning, as it starts from neutral atoms. Every run is a single point at a structure that r²SCAN relaxed in our DFT code, in a cell that a learned potential had quenched. A defect's structure is a minimum from a search about one site. It needn't be the lowest there, nor its charge the stable one. The cell has one defect for about 100 O, and a uniform background cancels any charge. Its O are matched to the perfect film's by the least movement, which also names any vacant site, and a distance from the defect is from the nearest of that site and its H. r²SCAN and LAK are meta-GGAs, and HSE06 is a screened hybrid. A shift is a core electron's binding energy, as XPS sees it, less its element's mean in the perfect cell. An initial-state shift has no hole, and is that of the depth of r²SCAN's 1s level, for the metals too. A shift with the hole comes from the cost in total energy of taking an electron from one atom's O 1s, In 3d, Ga 2p or Zn 2p shell and out of the cell, while the valence electrons relax, without spin, and the atoms and the other core electrons are held. That cost less the 1s level's depth is set against its mean over eight O, or two atoms of that metal, drawn at random from the perfect cell, and the difference is added to the initial-state shift. A defect's cell is aligned with the perfect one on the levels of the half of the atoms that lie furthest from the defect. The atoms described are any hydroxyl's O, the nearest metal to any H on metal and, where electrons are trapped, the nearby metal or pair of metals whose spheres gain most s electrons in r²SCAN. Beside an H, those must also match the metals that hold the electrons in our DFT code. If that leaves no O or no metal, the most changed one is added, which is that within 4 Å whose 1s level the defect moves most, up or down. In, Ga and Zn count as bonded to O within 2.65, 2.35 and 2.5 Å, and to H within 2.45, 2.2 and 2.25, and H to O within 1.3. An initial-state shift can have the wrong sign beside a defect: in our first 450 or so defects, r²SCAN's hole added 0.4 to 1.0 eV at a hydroxyl, and took 0.3 to 1.0 eV from a metal with trapped electrons, 0.2 ± 0.1 from a hydride's metal and 0.1 ± 0.2 from an O beside a vacancy. Beside a charged defect that was alone, with no free carriers, the shifts would be roughly 0.2 eV higher for each positive charge and lower for each negative one, which can be 100% of them, and that isn't added. The few drawn atoms leave the zero of the shifts with a hole unsure by about 0.04 eV, or 8% of a shift of 0.5 eV. In five defects' cells, a cutoff of 600 eV or four k-points moved r²SCAN's shifts by at most 0.01 eV, or 2% of their mean size. Between gases, such shifts were within about 5% of those of PySCF with all electrons, though each metal had only two or three gases. No larger cell was tried, and no second code has repeated a film. Against hydroxyls' measured O 1s shifts in eight crystalline hydroxides and oxyhydroxides, r²SCAN's were 14% (0.16 eV) off on average, mostly too small, which passes our bar of 25%. LAK's and HSE06's were 12% off. In amorphous InGaZnO₄, ZnGa₂O₄ and ZnAl₂O₄, seven separations of O 1s from a metal's line, less the same in that metal's own oxide, were 92% (0.23 eV) off in r²SCAN, which misses that bar, though the sources themselves scatter by 0.1 to 0.3 eV. The shifts of metal–metal bonds in GaSe and InSe had the right sign and were 33% too small, but are too few for a test. No shift at a vacancy or a hydride was checked. Sites with no such form, which can be most of them, give no value. Two sites that lead to one form count once, and a quantity is over those that have it in all its methods. The methods share their atoms, so they can agree on a difference that is only the sample's scatter."], "members": [{"member": "In:Ga:Zn = 1:0:1, cooled at 10 K/ps", "note": "Over 32 values, with a standard error of about 0.02. In 11, the form leaves a lasting rearrangement of the film. In 6, the form lies over another that a wider search found at its site. In 3, the form relaxes to another structure in HSE06.", "r²SCAN": 0.14}, {"member": "In:Ga:Zn = 5:1:6, cooled at 10 K/ps", "note": "Over 28 values, with a standard error of about 0.03. In 9, the form leaves a lasting rearrangement of the film. In 1, the form relaxes to another structure in HSE06. In 2, the form lies over another that a wider search found at its site.", "r²SCAN": 0.17}, {"member": "In:Ga:Zn = 2:1:3, cooled at 10 K/ps", "note": "Over 30 values, with a standard error of about 0.02. In 10, the form leaves a lasting rearrangement of the film. In 6, the form lies over another that a wider search found at its site.", "r²SCAN": 0.18}, {"member": "In:Ga:Zn = 1:1:2, cooled at 30 K/ps", "note": "Over 35 values, with a standard error of about 0.03. In 18, the form leaves a lasting rearrangement of the film. In 1, the form relaxes to another structure in HSE06. In 6, the form lies over another that a wider search found at its site.", "r²SCAN": 0.21}, {"member": "In:Ga:Zn = 0:1:1, cooled at 10 K/ps", "note": "Over 36 values, with a standard error of about 0.02. In 19, the form leaves a lasting rearrangement of the film. In 8, the form lies over another that a wider search found at its site.", "r²SCAN": 0.2}]}, {"quantity": "the mean over a film of the change from the perfect film in the mean initial-state shift of the O within 4 Å of the defect at charge 0, in eV", "methods_and_checks": ["Plane-wave PAW DFT in VASP 6.6.1, with the potentials In_d, Ga_d_GW, Zn, O and H, at 450 eV, in a periodic amorphous cell of about 72 metal atoms, made self-consistent at the one k-point (¼, ¼, ¼). Each run begins with a rough one in PBEsol, which in a charged cell gives a BRMIX warning, as it starts from neutral atoms. Every run is a single point at a structure that r²SCAN relaxed in our DFT code, in a cell that a learned potential had quenched. A defect's structure is a minimum from a search about one site. It needn't be the lowest there, nor its charge the stable one. The cell has one defect for about 100 O, and a uniform background cancels any charge. Its O are matched to the perfect film's by the least movement, which also names any vacant site, and a distance from the defect is from the nearest of that site and its H. r²SCAN and LAK are meta-GGAs, and HSE06 is a screened hybrid. A shift is a core electron's binding energy, as XPS sees it, less its element's mean in the perfect cell. An initial-state shift has no hole, and is that of the depth of r²SCAN's 1s level, for the metals too. A shift with the hole comes from the cost in total energy of taking an electron from one atom's O 1s, In 3d, Ga 2p or Zn 2p shell and out of the cell, while the valence electrons relax, without spin, and the atoms and the other core electrons are held. That cost less the 1s level's depth is set against its mean over eight O, or two atoms of that metal, drawn at random from the perfect cell, and the difference is added to the initial-state shift. A defect's cell is aligned with the perfect one on the levels of the half of the atoms that lie furthest from the defect. The atoms described are any hydroxyl's O, the nearest metal to any H on metal and, where electrons are trapped, the nearby metal or pair of metals whose spheres gain most s electrons in r²SCAN. Beside an H, those must also match the metals that hold the electrons in our DFT code. If that leaves no O or no metal, the most changed one is added, which is that within 4 Å whose 1s level the defect moves most, up or down. In, Ga and Zn count as bonded to O within 2.65, 2.35 and 2.5 Å, and to H within 2.45, 2.2 and 2.25, and H to O within 1.3. An initial-state shift can have the wrong sign beside a defect: in our first 450 or so defects, r²SCAN's hole added 0.4 to 1.0 eV at a hydroxyl, and took 0.3 to 1.0 eV from a metal with trapped electrons, 0.2 ± 0.1 from a hydride's metal and 0.1 ± 0.2 from an O beside a vacancy. Beside a charged defect that was alone, with no free carriers, the shifts would be roughly 0.2 eV higher for each positive charge and lower for each negative one, which can be 100% of them, and that isn't added. The few drawn atoms leave the zero of the shifts with a hole unsure by about 0.04 eV, or 8% of a shift of 0.5 eV. In five defects' cells, a cutoff of 600 eV or four k-points moved r²SCAN's shifts by at most 0.01 eV, or 2% of their mean size. Between gases, such shifts were within about 5% of those of PySCF with all electrons, though each metal had only two or three gases. No larger cell was tried, and no second code has repeated a film. Against hydroxyls' measured O 1s shifts in eight crystalline hydroxides and oxyhydroxides, r²SCAN's were 14% (0.16 eV) off on average, mostly too small, which passes our bar of 25%. LAK's and HSE06's were 12% off. In amorphous InGaZnO₄, ZnGa₂O₄ and ZnAl₂O₄, seven separations of O 1s from a metal's line, less the same in that metal's own oxide, were 92% (0.23 eV) off in r²SCAN, which misses that bar, though the sources themselves scatter by 0.1 to 0.3 eV. The shifts of metal–metal bonds in GaSe and InSe had the right sign and were 33% too small, but are too few for a test. No shift at a vacancy or a hydride was checked. Sites with no such form, which can be most of them, give no value. Two sites that lead to one form count once, and a quantity is over those that have it in all its methods. The methods share their atoms, so they can agree on a difference that is only the sample's scatter."], "members": [{"member": "In:Ga:Zn = 1:0:1, cooled at 10 K/ps", "note": "Over 25 values, with a standard error of about 0.01. In 6, the form is shallow in r²SCAN, and may ionise in a larger cell. In 2, the form leaves a lasting rearrangement of the film. In 1, the form relaxes to another structure in HSE06.", "r²SCAN": 0.03}, {"member": "In:Ga:Zn = 5:1:6, cooled at 10 K/ps", "note": "Over 26 values, with a standard error of about 0.02. In 4, the form is shallow in r²SCAN, and may ionise in a larger cell. In 4, the form leaves a lasting rearrangement of the film.", "r²SCAN": 0.01}, {"member": "In:Ga:Zn = 2:1:3, cooled at 10 K/ps", "note": "Over 27 values, with a standard error of about 0.02. In 5, the form leaves a lasting rearrangement of the film. In 7, the form is shallow in r²SCAN, and may ionise in a larger cell.", "r²SCAN": 0.04}, {"member": "In:Ga:Zn = 1:1:2, cooled at 30 K/ps", "note": "Over 32 values, with a standard error of about 0.01. In 6, the form leaves a lasting rearrangement of the film. In 1, the form relaxes to another structure in HSE06. In 1, the form is shallow in r²SCAN, and may ionise in a larger cell.", "r²SCAN": 0.01}, {"member": "In:Ga:Zn = 0:1:1, cooled at 10 K/ps", "note": "Over 32 values, with a standard error of about 0.01. In 3, the form leaves a lasting rearrangement of the film.", "r²SCAN": -0.03}]}, {"quantity": "the mean over a film of the change from the perfect film in the number of the cell's O with an initial-state shift of over +0.8 eV at charge +2", "methods_and_checks": ["Plane-wave PAW DFT in VASP 6.6.1, with the potentials In_d, Ga_d_GW, Zn, O and H, at 450 eV, in a periodic amorphous cell of about 72 metal atoms, made self-consistent at the one k-point (¼, ¼, ¼). Each run begins with a rough one in PBEsol, which in a charged cell gives a BRMIX warning, as it starts from neutral atoms. Every run is a single point at a structure that r²SCAN relaxed in our DFT code, in a cell that a learned potential had quenched. A defect's structure is a minimum from a search about one site. It needn't be the lowest there, nor its charge the stable one. The cell has one defect for about 100 O, and a uniform background cancels any charge. Its O are matched to the perfect film's by the least movement, which also names any vacant site, and a distance from the defect is from the nearest of that site and its H. r²SCAN and LAK are meta-GGAs, and HSE06 is a screened hybrid. A shift is a core electron's binding energy, as XPS sees it, less its element's mean in the perfect cell. An initial-state shift has no hole, and is that of the depth of r²SCAN's 1s level, for the metals too. A shift with the hole comes from the cost in total energy of taking an electron from one atom's O 1s, In 3d, Ga 2p or Zn 2p shell and out of the cell, while the valence electrons relax, without spin, and the atoms and the other core electrons are held. That cost less the 1s level's depth is set against its mean over eight O, or two atoms of that metal, drawn at random from the perfect cell, and the difference is added to the initial-state shift. A defect's cell is aligned with the perfect one on the levels of the half of the atoms that lie furthest from the defect. The atoms described are any hydroxyl's O, the nearest metal to any H on metal and, where electrons are trapped, the nearby metal or pair of metals whose spheres gain most s electrons in r²SCAN. Beside an H, those must also match the metals that hold the electrons in our DFT code. If that leaves no O or no metal, the most changed one is added, which is that within 4 Å whose 1s level the defect moves most, up or down. In, Ga and Zn count as bonded to O within 2.65, 2.35 and 2.5 Å, and to H within 2.45, 2.2 and 2.25, and H to O within 1.3. An initial-state shift can have the wrong sign beside a defect: in our first 450 or so defects, r²SCAN's hole added 0.4 to 1.0 eV at a hydroxyl, and took 0.3 to 1.0 eV from a metal with trapped electrons, 0.2 ± 0.1 from a hydride's metal and 0.1 ± 0.2 from an O beside a vacancy. Beside a charged defect that was alone, with no free carriers, the shifts would be roughly 0.2 eV higher for each positive charge and lower for each negative one, which can be 100% of them, and that isn't added. The few drawn atoms leave the zero of the shifts with a hole unsure by about 0.04 eV, or 8% of a shift of 0.5 eV. In five defects' cells, a cutoff of 600 eV or four k-points moved r²SCAN's shifts by at most 0.01 eV, or 2% of their mean size. Between gases, such shifts were within about 5% of those of PySCF with all electrons, though each metal had only two or three gases. No larger cell was tried, and no second code has repeated a film. Against hydroxyls' measured O 1s shifts in eight crystalline hydroxides and oxyhydroxides, r²SCAN's were 14% (0.16 eV) off on average, mostly too small, which passes our bar of 25%. LAK's and HSE06's were 12% off. In amorphous InGaZnO₄, ZnGa₂O₄ and ZnAl₂O₄, seven separations of O 1s from a metal's line, less the same in that metal's own oxide, were 92% (0.23 eV) off in r²SCAN, which misses that bar, though the sources themselves scatter by 0.1 to 0.3 eV. The shifts of metal–metal bonds in GaSe and InSe had the right sign and were 33% too small, but are too few for a test. No shift at a vacancy or a hydride was checked. Sites with no such form, which can be most of them, give no value. Two sites that lead to one form count once, and a quantity is over those that have it in all its methods. The methods share their atoms, so they can agree on a difference that is only the sample's scatter."], "members": [{"member": "In:Ga:Zn = 1:0:1, cooled at 10 K/ps", "note": "Over 32 values, with a standard error of about 0.13. In 11, the form leaves a lasting rearrangement of the film. In 6, the form lies over another that a wider search found at its site. In 3, the form relaxes to another structure in HSE06.", "r²SCAN": 0.19}, {"member": "In:Ga:Zn = 5:1:6, cooled at 10 K/ps", "note": "Over 28 values, with a standard error of about 0.19. In 9, the form leaves a lasting rearrangement of the film. In 1, the form relaxes to another structure in HSE06. In 2, the form lies over another that a wider search found at its site.", "r²SCAN": 0.5}, {"member": "In:Ga:Zn = 2:1:3, cooled at 10 K/ps", "note": "Over 30 values, with a standard error of about 0.20. In 10, the form leaves a lasting rearrangement of the film. In 6, the form lies over another that a wider search found at its site.", "r²SCAN": 0.73}, {"member": "In:Ga:Zn = 1:1:2, cooled at 30 K/ps", "note": "Over 35 values, with a standard error of about 0.23. In 18, the form leaves a lasting rearrangement of the film. In 1, the form relaxes to another structure in HSE06. In 6, the form lies over another that a wider search found at its site.", "r²SCAN": 1.26}, {"member": "In:Ga:Zn = 0:1:1, cooled at 10 K/ps", "note": "Over 36 values, with a standard error of about 0.31. In 19, the form leaves a lasting rearrangement of the film. In 8, the form lies over another that a wider search found at its site.", "r²SCAN": 2.22}]}, {"quantity": "the mean over a film of the change from the perfect film in the number of the cell's O with an initial-state shift of over +0.8 eV at charge 0", "methods_and_checks": ["Plane-wave PAW DFT in VASP 6.6.1, with the potentials In_d, Ga_d_GW, Zn, O and H, at 450 eV, in a periodic amorphous cell of about 72 metal atoms, made self-consistent at the one k-point (¼, ¼, ¼). Each run begins with a rough one in PBEsol, which in a charged cell gives a BRMIX warning, as it starts from neutral atoms. Every run is a single point at a structure that r²SCAN relaxed in our DFT code, in a cell that a learned potential had quenched. A defect's structure is a minimum from a search about one site. It needn't be the lowest there, nor its charge the stable one. The cell has one defect for about 100 O, and a uniform background cancels any charge. Its O are matched to the perfect film's by the least movement, which also names any vacant site, and a distance from the defect is from the nearest of that site and its H. r²SCAN and LAK are meta-GGAs, and HSE06 is a screened hybrid. A shift is a core electron's binding energy, as XPS sees it, less its element's mean in the perfect cell. An initial-state shift has no hole, and is that of the depth of r²SCAN's 1s level, for the metals too. A shift with the hole comes from the cost in total energy of taking an electron from one atom's O 1s, In 3d, Ga 2p or Zn 2p shell and out of the cell, while the valence electrons relax, without spin, and the atoms and the other core electrons are held. That cost less the 1s level's depth is set against its mean over eight O, or two atoms of that metal, drawn at random from the perfect cell, and the difference is added to the initial-state shift. A defect's cell is aligned with the perfect one on the levels of the half of the atoms that lie furthest from the defect. The atoms described are any hydroxyl's O, the nearest metal to any H on metal and, where electrons are trapped, the nearby metal or pair of metals whose spheres gain most s electrons in r²SCAN. Beside an H, those must also match the metals that hold the electrons in our DFT code. If that leaves no O or no metal, the most changed one is added, which is that within 4 Å whose 1s level the defect moves most, up or down. In, Ga and Zn count as bonded to O within 2.65, 2.35 and 2.5 Å, and to H within 2.45, 2.2 and 2.25, and H to O within 1.3. An initial-state shift can have the wrong sign beside a defect: in our first 450 or so defects, r²SCAN's hole added 0.4 to 1.0 eV at a hydroxyl, and took 0.3 to 1.0 eV from a metal with trapped electrons, 0.2 ± 0.1 from a hydride's metal and 0.1 ± 0.2 from an O beside a vacancy. Beside a charged defect that was alone, with no free carriers, the shifts would be roughly 0.2 eV higher for each positive charge and lower for each negative one, which can be 100% of them, and that isn't added. The few drawn atoms leave the zero of the shifts with a hole unsure by about 0.04 eV, or 8% of a shift of 0.5 eV. In five defects' cells, a cutoff of 600 eV or four k-points moved r²SCAN's shifts by at most 0.01 eV, or 2% of their mean size. Between gases, such shifts were within about 5% of those of PySCF with all electrons, though each metal had only two or three gases. No larger cell was tried, and no second code has repeated a film. Against hydroxyls' measured O 1s shifts in eight crystalline hydroxides and oxyhydroxides, r²SCAN's were 14% (0.16 eV) off on average, mostly too small, which passes our bar of 25%. LAK's and HSE06's were 12% off. In amorphous InGaZnO₄, ZnGa₂O₄ and ZnAl₂O₄, seven separations of O 1s from a metal's line, less the same in that metal's own oxide, were 92% (0.23 eV) off in r²SCAN, which misses that bar, though the sources themselves scatter by 0.1 to 0.3 eV. The shifts of metal–metal bonds in GaSe and InSe had the right sign and were 33% too small, but are too few for a test. No shift at a vacancy or a hydride was checked. Sites with no such form, which can be most of them, give no value. Two sites that lead to one form count once, and a quantity is over those that have it in all its methods. The methods share their atoms, so they can agree on a difference that is only the sample's scatter."], "members": [{"member": "In:Ga:Zn = 1:0:1, cooled at 10 K/ps", "note": "Over 25 values, with a standard error of about 0.09. In 6, the form is shallow in r²SCAN, and may ionise in a larger cell. In 2, the form leaves a lasting rearrangement of the film. In 1, the form relaxes to another structure in HSE06.", "r²SCAN": -0.04}, {"member": "In:Ga:Zn = 5:1:6, cooled at 10 K/ps", "note": "Over 26 values, with a standard error of about 0.09. In 4, the form is shallow in r²SCAN, and may ionise in a larger cell. In 4, the form leaves a lasting rearrangement of the film.", "r²SCAN": 0.08}, {"member": "In:Ga:Zn = 2:1:3, cooled at 10 K/ps", "note": "Over 27 values, with a standard error of about 0.15. In 5, the form leaves a lasting rearrangement of the film. In 7, the form is shallow in r²SCAN, and may ionise in a larger cell.", "r²SCAN": 0.37}, {"member": "In:Ga:Zn = 1:1:2, cooled at 30 K/ps", "note": "Over 32 values, with a standard error of about 0.16. In 6, the form leaves a lasting rearrangement of the film. In 1, the form relaxes to another structure in HSE06. In 1, the form is shallow in r²SCAN, and may ionise in a larger cell.", "r²SCAN": 0.44}, {"member": "In:Ga:Zn = 0:1:1, cooled at 10 K/ps", "note": "Over 32 values, with a standard error of about 0.16. In 3, the form leaves a lasting rearrangement of the film.", "r²SCAN": 0.09}]}, {"quantity": "the mean over a film of the Ga 2p shift of a metal with a share of the trapped electrons at charge 0, with the hole, in eV", "methods_and_checks": ["Plane-wave PAW DFT in VASP 6.6.1, with the potentials In_d, Ga_d_GW, Zn, O and H, at 450 eV, in a periodic amorphous cell of about 72 metal atoms, made self-consistent at the one k-point (¼, ¼, ¼). Each run begins with a rough one in PBEsol, which in a charged cell gives a BRMIX warning, as it starts from neutral atoms. Every run is a single point at a structure that r²SCAN relaxed in our DFT code, in a cell that a learned potential had quenched. A defect's structure is a minimum from a search about one site. It needn't be the lowest there, nor its charge the stable one. The cell has one defect for about 100 O, and a uniform background cancels any charge. Its O are matched to the perfect film's by the least movement, which also names any vacant site, and a distance from the defect is from the nearest of that site and its H. r²SCAN and LAK are meta-GGAs, and HSE06 is a screened hybrid. A shift is a core electron's binding energy, as XPS sees it, less its element's mean in the perfect cell. An initial-state shift has no hole, and is that of the depth of r²SCAN's 1s level, for the metals too. A shift with the hole comes from the cost in total energy of taking an electron from one atom's O 1s, In 3d, Ga 2p or Zn 2p shell and out of the cell, while the valence electrons relax, without spin, and the atoms and the other core electrons are held. That cost less the 1s level's depth is set against its mean over eight O, or two atoms of that metal, drawn at random from the perfect cell, and the difference is added to the initial-state shift. A defect's cell is aligned with the perfect one on the levels of the half of the atoms that lie furthest from the defect. The atoms described are any hydroxyl's O, the nearest metal to any H on metal and, where electrons are trapped, the nearby metal or pair of metals whose spheres gain most s electrons in r²SCAN. Beside an H, those must also match the metals that hold the electrons in our DFT code. If that leaves no O or no metal, the most changed one is added, which is that within 4 Å whose 1s level the defect moves most, up or down. In, Ga and Zn count as bonded to O within 2.65, 2.35 and 2.5 Å, and to H within 2.45, 2.2 and 2.25, and H to O within 1.3. An initial-state shift can have the wrong sign beside a defect: in our first 450 or so defects, r²SCAN's hole added 0.4 to 1.0 eV at a hydroxyl, and took 0.3 to 1.0 eV from a metal with trapped electrons, 0.2 ± 0.1 from a hydride's metal and 0.1 ± 0.2 from an O beside a vacancy. Beside a charged defect that was alone, with no free carriers, the shifts would be roughly 0.2 eV higher for each positive charge and lower for each negative one, which can be 100% of them, and that isn't added. The few drawn atoms leave the zero of the shifts with a hole unsure by about 0.04 eV, or 8% of a shift of 0.5 eV. In five defects' cells, a cutoff of 600 eV or four k-points moved r²SCAN's shifts by at most 0.01 eV, or 2% of their mean size. Between gases, such shifts were within about 5% of those of PySCF with all electrons, though each metal had only two or three gases. No larger cell was tried, and no second code has repeated a film. Against hydroxyls' measured O 1s shifts in eight crystalline hydroxides and oxyhydroxides, r²SCAN's were 14% (0.16 eV) off on average, mostly too small, which passes our bar of 25%. LAK's and HSE06's were 12% off. In amorphous InGaZnO₄, ZnGa₂O₄ and ZnAl₂O₄, seven separations of O 1s from a metal's line, less the same in that metal's own oxide, were 92% (0.23 eV) off in r²SCAN, which misses that bar, though the sources themselves scatter by 0.1 to 0.3 eV. The shifts of metal–metal bonds in GaSe and InSe had the right sign and were 33% too small, but are too few for a test. No shift at a vacancy or a hydride was checked. Sites with no such form, which can be most of them, give no value. Two sites that lead to one form count once, and a quantity is over those that have it in all its methods. The methods share their atoms, so they can agree on a difference that is only the sample's scatter."], "members": [{"member": "In:Ga:Zn = 5:1:6, cooled at 10 K/ps", "note": "Over 7 values, with a standard error of about 0.11. In 1, the form is shallow in r²SCAN, and may ionise in a larger cell. In 1, the form leaves a lasting rearrangement of the film.", "r²SCAN": -0.44, "LAK": -0.48, "HSE06": -0.47}, {"member": "In:Ga:Zn = 2:1:3, cooled at 10 K/ps", "note": "Over 7 values, with a standard error of about 0.13. In 2, the form is shallow in r²SCAN, and may ionise in a larger cell.", "r²SCAN": -0.6, "LAK": -0.65, "HSE06": -0.67}, {"member": "In:Ga:Zn = 1:1:2, cooled at 30 K/ps", "note": "Over 22 values, with a standard error of about 0.05. In 5, the form leaves a lasting rearrangement of the film.", "r²SCAN": -0.35, "LAK": -0.36, "HSE06": -0.38}, {"member": "In:Ga:Zn = 0:1:1, cooled at 10 K/ps", "note": "Over 38 values, with a standard error of about 0.04. In 5, the form leaves a lasting rearrangement of the film.", "r²SCAN": -0.31, "LAK": -0.31, "HSE06": -0.34}], "agreement": {"margin": 0.18, "all methods": {"on_each_member's_sign": {"agree": 4, "disagree": 0}, "on_each_pair's_order": {"agree": 2, "disagree": 0, "too_close_to_tell": 4}}, "LAK against r²SCAN": {"on_each_member's_sign": {"agree": 4, "disagree": 0}, "on_each_pair's_order": {"agree": 2, "disagree": 0, "too_close_to_tell": 4}, "mean_difference": -0.025, "mean_absolute_difference_as_percent_of_the_mean_size": 5.9, "mean_absolute_difference_in_changes_between_members_as_percent_of_their_mean_size": null}, "HSE06 against r²SCAN": {"on_each_member's_sign": {"agree": 4, "disagree": 0}, "on_each_pair's_order": {"agree": 2, "disagree": 0, "too_close_to_tell": 4}, "mean_difference": -0.04, "mean_absolute_difference_as_percent_of_the_mean_size": 9.4, "mean_absolute_difference_in_changes_between_members_as_percent_of_their_mean_size": null}}}, {"quantity": "the mean over a film of the Ga 2p shift of the most changed metal within 4 Å at charge +2, with the hole, in eV", "methods_and_checks": ["Plane-wave PAW DFT in VASP 6.6.1, with the potentials In_d, Ga_d_GW, Zn, O and H, at 450 eV, in a periodic amorphous cell of about 72 metal atoms, made self-consistent at the one k-point (¼, ¼, ¼). Each run begins with a rough one in PBEsol, which in a charged cell gives a BRMIX warning, as it starts from neutral atoms. Every run is a single point at a structure that r²SCAN relaxed in our DFT code, in a cell that a learned potential had quenched. A defect's structure is a minimum from a search about one site. It needn't be the lowest there, nor its charge the stable one. The cell has one defect for about 100 O, and a uniform background cancels any charge. Its O are matched to the perfect film's by the least movement, which also names any vacant site, and a distance from the defect is from the nearest of that site and its H. r²SCAN and LAK are meta-GGAs, and HSE06 is a screened hybrid. A shift is a core electron's binding energy, as XPS sees it, less its element's mean in the perfect cell. An initial-state shift has no hole, and is that of the depth of r²SCAN's 1s level, for the metals too. A shift with the hole comes from the cost in total energy of taking an electron from one atom's O 1s, In 3d, Ga 2p or Zn 2p shell and out of the cell, while the valence electrons relax, without spin, and the atoms and the other core electrons are held. That cost less the 1s level's depth is set against its mean over eight O, or two atoms of that metal, drawn at random from the perfect cell, and the difference is added to the initial-state shift. A defect's cell is aligned with the perfect one on the levels of the half of the atoms that lie furthest from the defect. The atoms described are any hydroxyl's O, the nearest metal to any H on metal and, where electrons are trapped, the nearby metal or pair of metals whose spheres gain most s electrons in r²SCAN. Beside an H, those must also match the metals that hold the electrons in our DFT code. If that leaves no O or no metal, the most changed one is added, which is that within 4 Å whose 1s level the defect moves most, up or down. In, Ga and Zn count as bonded to O within 2.65, 2.35 and 2.5 Å, and to H within 2.45, 2.2 and 2.25, and H to O within 1.3. An initial-state shift can have the wrong sign beside a defect: in our first 450 or so defects, r²SCAN's hole added 0.4 to 1.0 eV at a hydroxyl, and took 0.3 to 1.0 eV from a metal with trapped electrons, 0.2 ± 0.1 from a hydride's metal and 0.1 ± 0.2 from an O beside a vacancy. Beside a charged defect that was alone, with no free carriers, the shifts would be roughly 0.2 eV higher for each positive charge and lower for each negative one, which can be 100% of them, and that isn't added. The few drawn atoms leave the zero of the shifts with a hole unsure by about 0.04 eV, or 8% of a shift of 0.5 eV. In five defects' cells, a cutoff of 600 eV or four k-points moved r²SCAN's shifts by at most 0.01 eV, or 2% of their mean size. Between gases, such shifts were within about 5% of those of PySCF with all electrons, though each metal had only two or three gases. No larger cell was tried, and no second code has repeated a film. Against hydroxyls' measured O 1s shifts in eight crystalline hydroxides and oxyhydroxides, r²SCAN's were 14% (0.16 eV) off on average, mostly too small, which passes our bar of 25%. LAK's and HSE06's were 12% off. In amorphous InGaZnO₄, ZnGa₂O₄ and ZnAl₂O₄, seven separations of O 1s from a metal's line, less the same in that metal's own oxide, were 92% (0.23 eV) off in r²SCAN, which misses that bar, though the sources themselves scatter by 0.1 to 0.3 eV. The shifts of metal–metal bonds in GaSe and InSe had the right sign and were 33% too small, but are too few for a test. No shift at a vacancy or a hydride was checked. Sites with no such form, which can be most of them, give no value. Two sites that lead to one form count once, and a quantity is over those that have it in all its methods. The methods share their atoms, so they can agree on a difference that is only the sample's scatter."], "members": [{"member": "In:Ga:Zn = 1:1:2, cooled at 30 K/ps", "note": "Over 6 values, with a standard error of about 0.12. In 5, the form leaves a lasting rearrangement of the film. In 1, the form relaxes to another structure in HSE06. In 1, the form lies over another that a wider search found at its site.", "r²SCAN": 0.53, "LAK": 0.54, "HSE06": 0.59}, {"member": "In:Ga:Zn = 0:1:1, cooled at 10 K/ps", "note": "Over 9 values, with a standard error of about 0.09. In 4, the form leaves a lasting rearrangement of the film. In 1, the form lies over another that a wider search found at its site.", "r²SCAN": 0.83, "LAK": 0.81, "HSE06": 0.91}], "agreement": {"margin": 0.17, "all methods": {"on_each_member's_sign": {"agree": 2, "disagree": 0}, "on_each_pair's_order": {"agree": 1, "disagree": 0}}, "LAK against r²SCAN": {"on_each_member's_sign": {"agree": 2, "disagree": 0}, "on_each_pair's_order": {"agree": 1, "disagree": 0}, "mean_difference": -0.005, "mean_absolute_difference_as_percent_of_the_mean_size": 2.2}, "HSE06 against r²SCAN": {"on_each_member's_sign": {"agree": 2, "disagree": 0}, "on_each_pair's_order": {"agree": 1, "disagree": 0}, "mean_difference": 0.07, "mean_absolute_difference_as_percent_of_the_mean_size": 10.3, "mean_absolute_difference_in_changes_between_members_as_percent_of_their_mean_size": 6.7}}}]}